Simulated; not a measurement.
{"conductor": "MoSi2 (C11b)", "boundary": "(311) twin boundary", "disorientation_deg": 40, "series": ["The resistance of grain boundaries in MoSi2 (C11b): twins by 180° about the boundary's normal", "The resistance of the (311) twin boundary in C11b conductors"], "method": "Landauer transmission at zero bias between two semi-infinite perfect crystals, from plane-wave PAW DFT in our DFT code, in r²SCAN, PBEsol and LAK (the meta-GGA of Lebeda, Aschebrock and Kümmel), all on one structure. The junction's potential comes from a slab of 406 atoms, with about 25 Å or more of each crystal, k-points that span 57 Å or more, Fermi–Dirac occupations at 300 K and no search for lower electronic states. Each crystal's potential comes from a bulk run of its own. The plane waves fade out smoothly around 450 eV in r²SCAN, 300 eV in PBEsol and 570 eV in LAK. The conductance per area, G, is averaged over the electrons' energies at 300 K, with the atoms at rest, and is summed over 777 inequivalent k-points in r²SCAN, which the program refined. With G₁ and G₂ the perfect crystals' ballistic conductances, the specific resistance is 1/G − (1/G₁ + 1/G₂)/2, a formula that takes the arriving electrons' directions to be randomised. 1 fΩ m² is 10⁻¹⁵ Ω m². In r²SCAN, PBEsol and LAK we left out the program's second self-consistent run, at 300 K and on refined k-points.", "structure_found_by": "The clean boundary is flat, ordered and at 0 K. 2,500 trials on interatomic potentials, ranked by the learned potential PET-MAD, proposed its forms, at the crystal's own composition. r²SCAN relaxed the best in a periodic bicrystal, whose boundaries are about 12 Å apart, and this is the lowest that ended soundly, or the simplest that ties with it. It was then set between two perfect crystals at r²SCAN's lattice, which were held at the offset of that bicrystal's grains, and r²SCAN relaxed the 18 Å between them again, in a slab with about 7 Å or more of each.", "tests": "On 15 ordered grain boundaries in 11 conductors, 25 Å of each crystal in the slab changed the resistance by at most 0.5%. Relaxing a region about 10 Å thicker around each of those boundaries changed its resistance by at most 2%. As a second code, SIESTA with TBtrans repeated 200 of our smaller ordered boundaries in PBEsol, on the same structures and by the same formula. Of those, 95 had a guest, and 183 were drawn at random. It gave no result on 2 more. Our DFT code's whole resistance differed from SIESTA's by a median 1.3%, and by at most 20%.", "lab_check": "We found no usable measurement of the resistance of a boundary or fault in such a compound. On elemental metals' clean boundaries this method missed its lab check, as in earlier studies, since real polycrystals resisted up to several times as much.", "doubts": ["Some of these results are doubtful; see the notes after them."], "results": {"r²SCAN": {"specific_resistance_fOhm_m2": 13.6, "conductance_per_fOhm_m2": 0.04498, "perfect_crystal's_ballistic_conductance_per_fOhm_m2": 0.115, "percent_of_channels_reflected": 61.0, "program's_estimate_of_the_k_sum's_error_in_the_conductance_percent": 0.7}, "PBEsol": {"specific_resistance_fOhm_m2": 12.4, "conductance_per_fOhm_m2": 0.04913, "perfect_crystal's_ballistic_conductance_per_fOhm_m2": 0.125, "percent_of_channels_reflected": 60.7, "program's_estimate_of_the_k_sum's_error_in_the_conductance_percent": 0.7}, "LAK": {"specific_resistance_fOhm_m2": 15.0, "conductance_per_fOhm_m2": 0.04074, "perfect_crystal's_ballistic_conductance_per_fOhm_m2": 0.105, "percent_of_channels_reflected": 61.2, "program's_estimate_of_the_k_sum's_error_in_the_conductance_percent": 0.8}}, "range_across_methods_as_percent_of_their_mean": 19.5, "resistivity_that_one_such_boundary_across_a_line_every_10_nm_would_add_uOhm_cm": {"r²SCAN": 136, "PBEsol": 124, "LAK": 150}, "copper_calculated_likewise": {"boundary": "Σ5 (210)[001] symmetric tilt boundary", "specific_resistance_fOhm_m2": {"r²SCAN": 0.142, "PBEsol": 0.14, "LAK": 0.146}, "this_boundary's_over_that": {"r²SCAN": 96, "PBEsol": 89, "LAK": 100}}, "the_boundary": {"about": "In r²SCAN, for the clean boundary in the periodic bicrystal. A bond joins unlike atoms within 3.28 Å. An atom is disturbed if its neighbours lie, as a root mean square, over a tenth of the shortest bond from their places in either grain.", "lattice_constants_A": [3.202, 3.202, 7.818], "energy_J_m2": 2.256, "excess_volume_A3_per_A2": 0.27, "repeat's_area_A2": 79.8, "the_boundary's_plane_is": "no mirror or glide plane", "disturbed_atoms_per_nm2": 45.1, "net_bonds_missing_per_nm2": 12.5, "shortest_distances_A": {"bicrystal": {"Mo–Mo": 2.83, "Mo–Si": 2.36, "Si–Si": 2.36}, "bulk": {"Mo–Mo": 3.2, "Mo–Si": 2.6, "Si–Si": 2.58}}}, "its_electrons": {"method": "r²SCAN", "percent_reflected_at_0.15_eV_below_the_Fermi_level_at_it_and_0.15_eV_above": [55, 61, 66], "least_and_most_Bader_charge_e": {"between_the_crystals": {"Si": [-0.2, -0.01], "Mo": [0.06, 0.33]}, "in_the_lower_crystal": {"Si": -0.08, "Mo": 0.16}}}, "structure": {"repeat_in_the_plane_A": [[8.4484, 0.0, 0.0], [3.6403, 9.4479, 0.0]], "lower_crystal": {"fills_the_heights_below_A": 3.12, "vectors_A": [[-8.4484, 0.0, 0.0], [-3.6403, -9.4479, 0.0], [-5.4376, -3.3301, 0.5021]], "atoms_A": [["Mo", 12.653, 2.931, 5.548], ["Si", 10.227, 3.865, 5.884], ["Si", 7.844, 4.784, 6.215]]}, "atoms_between_A": [["Si", 7.841, 5.871, 3.201], ["Si", 4.791, 1.619, 3.37], ["Mo", 5.418, 6.806, 3.539], ["Si", 2.405, 2.538, 3.701], ["Si", 2.994, 7.74, 3.878], ["Mo", 8.428, 3.469, 4.046], ["Si", 9.058, 8.657, 4.208], ["Si", 6.003, 4.41, 4.378], ["Mo", 2.991, 0.146, 4.54], ["Si", 3.619, 5.33, 4.708], ["Si", 0.564, 1.071, 4.879], ["Mo", 9.641, 6.267, 5.036], ["Si", 6.63, 1.992, 5.206], ["Si", 7.211, 7.201, 5.391], ["Mo", 4.203, 2.927, 5.543], ["Si", 4.832, 8.122, 5.729], ["Si", 1.782, 3.868, 5.872], ["Mo", 10.855, 9.057, 6.045], ["Si", 7.843, 4.798, 6.214], ["Si", 4.79, 0.53, 6.389], ["Mo", 5.416, 5.719, 6.542], ["Si", 2.403, 1.439, 6.708], ["Si", 2.992, 6.673, 6.888], ["Mo", 8.431, 2.376, 7.072], ["Si", 9.043, 7.58, 7.218], ["Si", 6.005, 3.305, 7.369], ["Mo", 6.619, 8.52, 7.557], ["Si", 3.633, 4.243, 7.708], ["Si", 0.554, 0.014, 7.96], ["Mo", 9.641, 5.185, 8.011], ["Si", 6.627, 0.901, 8.247], ["Si", 7.203, 6.136, 8.434], ["Mo", 4.214, 1.83, 8.551], ["Si", 4.821, 7.048, 8.728], ["Si", 1.798, 2.744, 8.858], ["Mo", 10.831, 7.998, 9.043], ["Si", 7.872, 3.76, 9.133], ["Si", 8.413, 8.91, 9.457], ["Mo", 5.449, 4.619, 9.486], ["Si", 2.368, 0.351, 9.802], ["Si", 3.034, 5.591, 9.831], ["Si", 8.988, 6.552, 10.15], ["Mo", 8.411, 1.315, 10.235], ["Si", 5.94, 2.171, 10.375], ["Mo", 6.54, 7.47, 10.55], ["Si", 3.656, 3.287, 10.618], ["Mo", 9.769, 4.119, 10.896], ["Si", 4.13, 8.296, 10.936], ["Si", 10.135, 9.138, 11.411], ["Si", 7.403, 3.717, 11.484], ["Mo", 4.131, 0.751, 11.582], ["Si", 4.799, 5.986, 11.602], ["Si", 1.937, 1.946, 11.817], ["Mo", 10.759, 6.807, 11.868], ["Si", 8.019, 6.715, 12.421], ["Si", 4.341, 2.727, 12.893], ["Mo", 6.646, 1.727, 12.917], ["Si", 0.446, 0.621, 13.127], ["Si", 9.556, 4.994, 13.126], ["Si", 6.572, 8.725, 13.238], ["Mo", 3.605, 4.888, 13.503], ["Si", 6.095, 4.075, 13.791], ["Mo", 9.109, 8.358, 13.876], ["Si", 8.455, 2.981, 14.087], ["Si", 3.044, 7.372, 14.173], ["Mo", 2.455, 2.043, 14.37], ["Si", 5.41, 6.373, 14.519], ["Si", 4.86, 1.14, 14.702], ["Mo", 7.867, 5.445, 14.895], ["Si", 7.25, 0.283, 15.016], ["Mo", 4.863, 8.761, 15.258], ["Si", 1.87, 4.499, 15.308], ["Si", 4.25, 3.563, 15.574], ["Si", 7.31, 7.879, 15.611], ["Mo", 6.679, 2.664, 15.894], ["Si", 9.688, 6.952, 15.971], ["Si", 0.646, 1.7, 16.199], ["Mo", 3.659, 5.996, 16.368], ["Si", 3.034, 0.773, 16.479], ["Si", 6.076, 5.059, 16.716], ["Mo", 9.099, 9.308, 16.887], ["Si", 8.462, 4.125, 17.041], ["Si", 11.516, 8.373, 17.188], ["Mo", 2.448, 3.176, 17.375], ["Si", 5.464, 7.468, 17.509], ["Si", 4.87, 2.239, 17.72], ["Mo", 7.882, 6.523, 17.845], ["Si", 7.255, 1.336, 18.041], ["Si", 10.309, 5.596, 18.203], ["Mo", 1.233, 0.394, 18.346], ["Si", 4.242, 4.669, 18.541], ["Si", 7.3, 8.914, 18.693], ["Mo", 6.664, 3.733, 18.878], ["Si", 9.685, 7.999, 19.031], ["Si", 9.092, 2.796, 19.211], ["Mo", 3.662, 7.066, 19.369], ["Si", 3.03, 1.868, 19.542], ["Si", 6.088, 6.132, 19.702], ["Mo", 5.456, 0.944, 19.881], ["Si", 8.466, 5.211, 20.036], ["Si", 7.883, 0.006, 20.212], ["Mo", 2.444, 4.273, 20.372], ["Si", 5.46, 8.535, 20.54], ["Si", 4.871, 3.34, 20.716], ["Mo", 7.884, 7.603, 20.872], ["Si", 7.256, 2.42, 21.048], ["Si", 10.309, 6.671, 21.216], ["Mo", 1.233, 1.483, 21.373]], "upper_crystal": {"fills_the_heights_above_A": 21.462, "vectors_A": [[8.4484, 0.0, 0.0], [3.6403, 9.4479, 0.0], [5.4376, 3.3301, 0.5021]], "atoms_A": [["Mo", -0.564, 6.517, 17.864], ["Si", 1.862, 5.583, 18.201], ["Si", 4.245, 4.664, 18.532]]}}, "notes_on_the_results": {"doubts": ["In r²SCAN, PBEsol and LAK: a crystal has few channels. ", "In the transmission's longer slab r²SCAN leaves a force of 0.11 eV/Å on a relaxed atom."]}, "run_times": ["r²SCAN relaxation between two leads, in our DFT code (192 atoms): 228 s on 32 vCPUs (AMD EPYC).", "r²SCAN transmission in our DFT code, in which at least one calculation stopped for want of memory: 132 s on 32 vCPUs (AMD EPYC).", "r²SCAN transmission in our DFT code (406 atoms): 1,009 s on one H100.", "PBEsol transmission in our DFT code, in which at least one calculation stopped for want of memory (406 atoms): 624 s on 32 vCPUs (AMD EPYC).", "PBEsol transmission in our DFT code (406 atoms): 909 s on one H100.", "LAK transmission in our DFT code, in which at least one calculation stopped for want of memory: 104 s on 32 vCPUs (AMD EPYC).", "LAK transmission in our DFT code (406 atoms): 1,085 s on one H100."]}